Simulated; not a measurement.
{"formula": "LaAmCl4", "space_group": "C2/c", "property": "effective masses", "method": {"name": "r²SCAN+rVV10 without spin–orbit coupling or phonons, as the bare bands' conductivity masses, averaged over each edge's carriers at 300 K", "program": "The DFT code and BoltzTraP2 26.3.1", "known_error": "We have no test on magnets or on f bands, whose masses depend strongly on the functional."}, "notes": ["A carrier's mass is the harmonic mean over directions.", "The distance to the next band is the least at one k-point, among the states within 0.1 eV of the edge.", "The masses are averaged over magnetic domains.", "The moments are held in their order, which a real crystal may have lost at 300 K. Another order, even of nearly the same energy, can halve or double a heavy mass.", "Values are capped at 50 mₑ. A heavier mass is only rough, and the interpolation's noise can make it far too light.", "In reality an actinide's 5f bands are much changed by spin–orbit coupling and by correlation, which are left out, so the figures for any edge that is made of them are only a rough guide.", "The remaining notes are on the crystal's structure and ground state.", "Nearly all the compounds of Am from which the hull is built are copies of like elements' compounds, so a missing competing phase is likelier than usual.", "In our tests against measurement, r²SCAN bound trivalent americium too weakly, by about 0.8 eV for each Am atom, and tetravalent by 0.4. So it can make americium divalent where it really isn't.", "r²SCAN puts the filled 5f levels of americium too high and the empty ones too low, so the real gap may be much wider than r²SCAN's, as it was by 1.5 to 2 eV in our tests of three dioxides.", "The ground state's two gaps alone don't show whether spin–orbit coupling has inverted the bands.", "r²SCAN+rVV10 can choose the wrong magnetic order, or give one to a crystal that really has none."], "caution": "Some of these results are doubtful; see the notes after them.", "structure": {"cell": {"a": 9.118, "b": 12.737, "c": 6.856, "beta": 126.1}, "sites": [["La", "4e", 0, 0.0065, 0.25], ["Am", "4e", 0, 0.6339, 0.25], ["Cl", "8f", 0.1208, 0.1806, 0.0773], ["Cl", "8f", 0.1899, 0.4402, 0.2524]], "relaxed_in": "r²SCAN+rVV10", "starting_structure": "a guess, made by putting other elements into another crystal's structure, with its cell estimated from like compounds, by learned potentials and a fit to DFT's volumes"}, "values": {"electron_mass_mₑ": 1.2, "electron_masses_by_direction_mₑ": {"at 4° from c": 0.48, "at 4° from the normal to the bc plane": 4.1, "along b": 10}, "electron_density_of_states_mass_mₑ": 3.3, "effective_density_of_conduction_states_at_300_K_per_cm3": 1.5e+20, "distance_to_the_next_conduction_band_of_its_spin_eV": 0.0, "hole_mass_mₑ": 0.28, "hole_masses_by_direction_mₑ": {"along c": 0.094, "normal to the bc plane": 5.6, "along b": "over 50"}, "hole_density_of_states_mass_mₑ": 2.2, "effective_density_of_valence_states_at_300_K_per_cm3": 8.2e+19, "distance_to_the_next_valence_band_of_its_spin_eV": 0.01}, "ground_state": {"method": "r²SCAN+rVV10", "program": "dft", "energy_above_hull_meV_per_atom": 18, "magnetic_order": "antiferromagnetic"}, "notes_on_the_results": {"notes": ["Holes: 0.094 mₑ along c, 5.61 normal to the bc plane and 55 along b, with a harmonic mean of 0.28. Their density-of-states mass, with all bands and valleys, is 2.20 mₑ. At the edge's own wavevector, the next band of its spin lies 0.14 eV lower. Among the states within 0.1 eV of the edge, that vertical distance falls to about 0.01 eV.", "HSE06 leaves no gap, so the real crystal may be a semimetal without these band edges.", "The magnetic cell is twice as large as the crystal's primitive cell. That folds the bands, so the next band can be the same one, brought from another wavevector."]}, "run_times": {"this_property": ["r²SCAN+rVV10 single point with band energies, 6 runs (24 atoms, 144 k-points, spin-polarised): from 3.1 min (bands at 102 k-points) to 29 min (bands at 265 k-points) on 16 vCPUs, summing to 64 min.", "BoltzTraP2, band interpolation and Boltzmann transport (24 atoms, 22 bands, 665 irreducible k-points): 38 s on 4 vCPUs (AMD EPYC).", "Together these used 17 vCPU-hours."]}}